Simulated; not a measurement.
{"formula": "TlSr2YCu2O7", "space_group": "P4/mmm", "property": "effective masses", "method": {"name": "r²SCAN without spin–orbit coupling or phonons, as the bare bands' conductivity masses, averaged over each edge's carriers at 300 K", "program": "The DFT code and BoltzTraP2 26.3.1", "known_error": "We have no test on magnets, whose masses depend strongly on the functional."}, "notes": ["A carrier's mass is the harmonic mean over directions.", "The distance to the next band is the least at one k-point, among the states within 0.1 eV of the edge.", "Spin–orbit coupling on its heavy atoms can change the masses markedly.", "The moments are held in their order, which a real crystal may have lost at 300 K. Another order, even of nearly the same energy, can halve or double a heavy mass.", "Values are capped at 50 mₑ. A heavier mass is only rough, and the interpolation's noise can make it far too light.", "The remaining notes are on the crystal's structure and ground state.", "r²SCAN can choose the wrong magnetic order, or give one to a crystal that really has none."], "caution": "Some of these results are doubtful; see the notes after them.", "values": {"electron_mass_mₑ": 1.1, "electron_masses_by_direction_mₑ": {"in the ab plane": 0.72, "along c": "over 50"}, "electron_density_of_states_mass_mₑ": 3.0, "effective_density_of_conduction_states_at_300_K_per_cm3": 1.3e+20, "distance_to_the_next_conduction_band_of_its_spin_eV": 0.0, "hole_mass_mₑ": 0.56, "hole_masses_by_direction_mₑ": {"in the ab plane": 0.37, "along c": "over 50"}, "hole_density_of_states_mass_mₑ": 3.1, "effective_density_of_valence_states_at_300_K_per_cm3": 1.4e+20, "distance_to_the_next_valence_band_of_its_spin_eV": 0.0}, "structure": {"cell": {"a": 3.79, "c": 11.993}, "sites": [["Tl", "1a", 0, 0, 0], ["Sr", "2h", 0.5, 0.5, 0.2075], ["Y", "1d", 0.5, 0.5, 0.5], ["Cu", "2g", 0, 0, 0.3639], ["O", "1c", 0.5, 0.5, 0], ["O", "2g", 0, 0, 0.1735], ["O", "4i", 0, 0.5, 0.3792]], "relaxed_in": "r²SCAN", "starting_structure": "a calculated one from the Materials Project"}, "ground_state": {"method": "r²SCAN", "program": "dft", "energy_above_hull_meV_per_atom": 0, "magnetic_order": "antiferromagnetic"}, "notes_on_the_results": {"notes": ["Electrons: 0.72 mₑ in the ab plane and 140 along c, with a harmonic mean of 1.08. Their density-of-states mass, with all bands and valleys, is 2.96 mₑ. Two bands of one spin meet at the edge.", "Holes: 0.37 mₑ in the ab plane and over 57 along c, with a harmonic mean of 0.56. Their density-of-states mass, with all bands and valleys, is 3.09 mₑ. At the edge's own wavevector, the next band of its spin lies 0.02 eV lower. Among the states within 0.1 eV of the edge, that vertical distance falls to zero.", "The gap of these bands, 0.46 eV, is well under HSE06's, 2.18, but HSE06 can overstate the gaps of such compounds, so either may be the nearer.", "The magnetic cell is twice as large as the crystal's primitive cell. That folds the bands, so the next band can be the same one, brought from another wavevector.", "The remaining notes are on the crystal's structure and ground state.", "Without a U, the gap in r²SCAN of a compound with moments on an open d shell can be several times too narrow."]}, "run_times": {"this_property": ["r²SCAN single point with band energies, 7 runs (26 atoms, 128 k-points, spin-polarised): from 18 s (bands at 2 k-points) to 71 s (bands at 320 k-points) on 16 vCPUs (AMD EPYC), summing to 5.4 min.", "BoltzTraP2, band interpolation and Boltzmann transport (26 atoms, 8 bands, 587 irreducible k-points): 9 s on 4 vCPUs (Intel Xeon).", "Together these used 86 vCPU-minutes."]}}